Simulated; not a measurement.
{"formula": "Cd2ZnTe3", "space_group": "Cc", "property": "Raman spectrum", "method": {"name": "harmonic modes at Γ, from force constants by displacements in r²SCAN+rVV10, and Born charges and Raman tensors by perturbation theory in r²SCAN, with Placzek's formula for a powder's areas at 532 nm and 300 K, off resonance", "program": "The DFT code, with our own scripts for the modes, their symmetries and their areas", "known_error": "In our tests on 40 insulators, half of 110 measured Raman lines were met within 1.4%, and nine in ten within 7%; the line of largest area was the one that is measured strongest in 8 of 10 crystals (whose spectra we took from memory), and no efficiency was set against a measured one."}, "notes": ["Strongest means of largest area. Widths aren't calculated, and a narrow line may stand taller.", "Only a few kinds of bond are examined in naming a mode's motion, so it may also stretch others.", "Stability away from Γ wasn't calculated.", "The values leave out spin–orbit coupling.", "The remaining notes are on the crystal's structure and ground state.", "The gap in r²SCAN+rVV10 is typically 20 to 30% too narrow, by our tests.", "With spin–orbit coupling a gap in r²SCAN+rVV10 is usually too narrow, so it needn't be nearer the real one than the gap without."], "caution": "Some of these results are doubtful; see the notes after them.", "values": {"lines_allowed_by_symmetry": 33, "strongest_line_cm-1": 119, "strongest_line_percent_of_area": 29, "strongest_line_efficiency_1e-9_per_cm_per_sr": 160, "total_efficiency_1e-9_per_cm_per_sr": 550, "lines": [{"frequency_cm-1": 31, "symmetry": "A″", "area_percent_of_strongest": null, "kinetic_energy_and_motion": "Te 49%, Cd 46%"}, {"frequency_cm-1": 31, "symmetry": "A′", "area_percent_of_strongest": null, "kinetic_energy_and_motion": "Te 49%, Cd 43%"}, {"frequency_cm-1": 37, "symmetry": "A′", "area_percent_of_strongest": null, "kinetic_energy_and_motion": "Cd 53%, Te 44%"}, {"frequency_cm-1": 41, "symmetry": "A″", "area_percent_of_strongest": null, "kinetic_energy_and_motion": "Cd 46%, Te 45%"}, {"frequency_cm-1": 45, "symmetry": "A″", "area_percent_of_strongest": null, "kinetic_energy_and_motion": "Cd 47%, Te 42%"}, {"frequency_cm-1": 47, "symmetry": "A′", "area_percent_of_strongest": null, "kinetic_energy_and_motion": "Te 43%, Cd 40%, Zn 17%"}, {"frequency_cm-1": 56, "symmetry": "A′", "area_percent_of_strongest": 75, "kinetic_energy_and_motion": "Cd 50%, Te 39%"}, {"frequency_cm-1": 56, "symmetry": "A″", "area_percent_of_strongest": 2, "kinetic_energy_and_motion": "Cd 48%, Te 39%"}, {"frequency_cm-1": 60, "symmetry": "A″", "area_percent_of_strongest": 47, "kinetic_energy_and_motion": "Te 40%, Cd 40%, Zn 19%"}, {"frequency_cm-1": 63, "symmetry": "A′", "area_percent_of_strongest": 9, "kinetic_energy_and_motion": "Te 44%, Cd 28%, Zn 28%"}, {"frequency_cm-1": 113, "symmetry": "A″", "area_percent_of_strongest": 1, "kinetic_energy_and_motion": "Te 51%, Cd 42%"}, {"frequency_cm-1": 115, "symmetry": "A″", "area_percent_of_strongest": "<1", "kinetic_energy_and_motion": "Te 52%, Cd 39%"}, {"frequency_cm-1": 116, "symmetry": "A′", "area_percent_of_strongest": 17, "kinetic_energy_and_motion": "Te 71%, Cd 21%"}, {"frequency_cm-1": 119, "symmetry": "A′", "area_percent_of_strongest": 100, "kinetic_energy_and_motion": "Te 58%, Cd 29%"}, {"frequency_cm-1": 122, "symmetry": "A″", "area_percent_of_strongest": "<1", "kinetic_energy_and_motion": "Te 73%"}, {"frequency_cm-1": 134, "symmetry": "A′", "area_percent_of_strongest": 8, "kinetic_energy_and_motion": "Cd 54%, Te 41%; stretches Cd–Te"}, {"frequency_cm-1": 136, "symmetry": "A″", "area_percent_of_strongest": 1, "kinetic_energy_and_motion": "Cd 48%, Te 46%; stretches Cd–Te"}, {"frequency_cm-1": 139, "symmetry": "A′", "area_percent_of_strongest": 26, "kinetic_energy_and_motion": "Te 54%, Cd 43%; stretches Cd–Te"}, {"frequency_cm-1": 141, "symmetry": "A″", "area_percent_of_strongest": 11, "kinetic_energy_and_motion": "Te 58%, Cd 40%; stretches Cd–Te"}, {"frequency_cm-1": 145, "symmetry": "A′", "area_percent_of_strongest": 7, "kinetic_energy_and_motion": "Te 52%, Cd 46%; stretches Cd–Te"}, {"frequency_cm-1": 147, "symmetry": "A′", "area_percent_of_strongest": 4, "kinetic_energy_and_motion": "Te 54%, Cd 44%; stretches Cd–Te"}, {"frequency_cm-1": 147, "symmetry": "A″", "area_percent_of_strongest": 3, "kinetic_energy_and_motion": "Te 54%, Cd 44%; stretches Cd–Te"}, {"frequency_cm-1": 150, "symmetry": "A″", "area_percent_of_strongest": "<1", "kinetic_energy_and_motion": "Te 61%, Cd 38%; stretches Cd–Te"}, {"frequency_cm-1": 151, "symmetry": "A′", "area_percent_of_strongest": 2, "kinetic_energy_and_motion": "Te 57%, Cd 38%; stretches Cd–Te"}, {"frequency_cm-1": 152, "symmetry": "A″", "area_percent_of_strongest": "<1", "kinetic_energy_and_motion": "Te 60%, Cd 36%; stretches Cd–Te"}, {"frequency_cm-1": 155, "symmetry": "A″", "area_percent_of_strongest": 1, "kinetic_energy_and_motion": "Te 56%, Cd 37%; stretches Cd–Te"}, {"frequency_cm-1": 155, "symmetry": "A′", "area_percent_of_strongest": 2, "kinetic_energy_and_motion": "Te 57%, Cd 38%; stretches Cd–Te"}, {"frequency_cm-1": 169, "symmetry": "A″", "area_percent_of_strongest": "<1", "kinetic_energy_and_motion": "Zn 64%, Te 36%; stretches Zn–Te"}, {"frequency_cm-1": 170, "symmetry": "A′", "area_percent_of_strongest": 6, "kinetic_energy_and_motion": "Zn 64%, Te 36%; stretches Zn–Te"}, {"frequency_cm-1": 172, "symmetry": "A′", "area_percent_of_strongest": 4, "kinetic_energy_and_motion": "Zn 52%, Te 46%; stretches Zn–Te"}, {"frequency_cm-1": 174, "symmetry": "A″", "area_percent_of_strongest": 7, "kinetic_energy_and_motion": "Zn 57%, Te 41%; stretches Zn–Te"}, {"frequency_cm-1": 177, "symmetry": "A′", "area_percent_of_strongest": 8, "kinetic_energy_and_motion": "Zn 55%, Te 44%; stretches Zn–Te"}, {"frequency_cm-1": 177, "symmetry": "A″", "area_percent_of_strongest": 1, "kinetic_energy_and_motion": "Zn 59%, Te 39%; stretches Zn–Te"}], "optical_modes_by_where_symmetry_allows_them": {"Raman and infrared": "16A′ + 17A″"}, "mean_electronic_permittivity": 7.65}, "structure": {"cell": {"a": 7.791, "b": 13.542, "c": 7.771, "beta": 109.16}, "sites": [["Cd", "4a", 0, 0.0845, 0], ["Cd", "4a", 0.0022, 0.2542, 0.4994], ["Zn", "4a", 0.0006, 0.4203, 0.9987], ["Te", "4a", 0.1166, 0.4253, 0.3602], ["Te", "4a", 0.1208, 0.2601, 0.8823], ["Te", "4a", 0.1423, 0.0843, 0.3832]], "relaxed_in": "r²SCAN+rVV10", "starting_structure": "a calculated one from the Alexandria database"}, "ground_state": {"method": "r²SCAN+rVV10", "program": "dft", "energy_above_hull_meV_per_atom": 4, "magnetic_order": "none"}, "notes_on_the_results": {"notes": ["Its lines under 50 cm⁻¹ aren't counted among the strongest, in the shares or in the efficiencies. They lie close to the laser's own line, and their areas go nearly as the inverse square of an unsure frequency. As calculated, and in percent of the strongest line above 50 cm⁻¹, those areas are under 1 at 31, 3 at 31, 34 at 37, 2 at 41, 2 at 45 and 125 at 47 cm⁻¹.", "The line at 56 cm⁻¹ is 75% as strong as the strongest, so the calculation's error could make them change places.", "In the vibration at 119 cm⁻¹, with the largest move of an atom taken as 0.1 Å, the first-order changes of length include +0.03 to +0.10 Å for Zn–Te (2.64 to 2.65 Å long) and −0.09 to +0.06 Å for Cd–Te (2.81 to 2.83 Å long).", "For the three strongest lines above 50 cm⁻¹, the sites with at least 15% of the kinetic energy are: Te3 (23%), Te2 (23%) and Cd1 (20%) in the A′ line at 119 cm⁻¹; Cd1 (26%), Cd2 (24%) and Te2 (15%) in the A′ line at 56 cm⁻¹; Cd2 (29%), Te2 (21%) and Zn (19%) in the A″ line at 60 cm⁻¹. An element's sites are numbered in the structure's order.", "With a least direct gap of only 1.34 eV in r²SCAN+rVV10, the Raman strengths are rough, and in our test a gap of 1.2 eV gave ZnO the wrong strongest line. They grow fast as a gap narrows, so any error in the gap shows in them, and a laser of 2.33 eV that is near the real gap, or above it, gives other strengths, by resonance.", "Polar modes are given at their transverse frequencies, with only the Raman area that is scattered within about 15 cm⁻¹ of those. Their longitudinal and oblique waves scatter at other frequencies, up to 190 cm⁻¹, and are left out of the lines, the total and the shares."]}, "run_times": {"this_property": ["r²SCAN+rVV10 finite-difference Γ-point phonons with their ground state (12 atoms, 4×4×4 k-mesh): 4.7 min on 16 vCPUs (AMD EPYC).", "r²SCAN DFPT permittivity and Born charges with their ground state (12 atoms, 4×4×4 k-mesh, 6×6×6 k-mesh for the density and further k-points of its own for the field's response): 3.1 min on 16 vCPUs (AMD EPYC).", "r²SCAN DFPT Raman tensors and χ⁽²⁾ with their ground state (12 atoms, 3×3×3 k-mesh, 7×7×7 k-mesh for the density and further k-points of its own for the field's response): 31 min on 16 vCPUs (AMD EPYC).", "Together these used 10 vCPU-hours."]}}